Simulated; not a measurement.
{"formula": "HfZrFeRu", "space_group": "F-43m", "property": "Bader charges", "method": {"name": "r²SCAN, with Bader's analysis of the density", "program": "our DFT code", "known_error": "In our tests on over 100 crystals, our DFT code's and VASP's mean charges of an element differed by 0.01 e in the median, and by about 0.3 e at most, in perchlorates, where our DFT code's match a calculation with all the electrons."}, "notes": ["A Bader charge is not an oxidation state: in a salt it's usually smaller, and in an alloy it also counts how the atoms share the space.", "Our own script averages the atoms' charges, and gives any maximum of the density on a bond between two like atoms of a non-metal or metalloid to those atoms.", "Electrons between the atoms, as in an electride, count as an atom's unless the density has a maximum there.", "The values leave out spin–orbit coupling.", "The remaining notes are on the crystal's structure and ground state.", "r²SCAN puts the magnetic metals Cr, Fe and Co too low in energy beside many of their compounds, so one that has been made can seem unstable, most of all where that element is among its competing phases.", "r²SCAN can give a metal moments that are too large, or that the real one lacks, and can choose the wrong order."], "caution": "The crystal's structure or ground state is in some doubt; see the notes after the results.", "values": {"mean_charges_e": {"Hf": 1.39, "Zr": 1.44, "Fe": -0.95, "Ru": -1.89}, "mean_basin_volumes_Å3": {"Hf": 13.8, "Zr": 13.3, "Fe": 16.6, "Ru": 22.4}}, "structure": {"cell": {"a": 6.418}, "sites": [["Hf", "4a", 0, 0, 0], ["Zr", "4b", 0.5, 0.5, 0.5], ["Fe", "4c", 0.25, 0.25, 0.25], ["Ru", "4d", 0.75, 0.75, 0.75]], "relaxed_in": "r²SCAN", "starting_structure": "a calculated one from the Alexandria database"}, "ground_state": {"method": "r²SCAN", "program": "our DFT code", "energy_above_hull_meV_per_atom": 93, "magnetic_order": "antiferromagnetic"}, "notes_on_the_results": {"notes": ["The remaining notes are on the crystal's structure and ground state.", "In its magnetic order, a distortion strains the crystal by up to 0.3%, which is averaged out in the structure that is given."]}, "run_times": {"this_property": ["Our DFT code, r²SCAN single point with Bader charges (8 atoms, 640 k-points, spin-polarised): 3.4 min on 4 vCPUs (Intel Xeon)."]}}